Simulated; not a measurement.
{"formula": "Sc6RhZn2", "space_group": "Immm", "property": "orbital make-up of the electronic states", "method": {"name": "r²SCAN, with Löwdin's projections of the states", "program": "our DFT code", "known_error": "In our tests on 61 crystals, our DFT code and VASP agreed within 0.05 eV on a centre and 1 point on a share nine times in ten, but another choice of orbitals often changes a share by 10 to 60% of itself, and typically moves a centre by 0.1 eV, or by 0.3 for an early metal's d and 0.7 for a metal's p."}, "notes": ["Our DFT code projects the states on free atoms' orbitals, made orthogonal by Löwdin's method, and our own script averages over energy, so counts and shares are approximate.", "A shell's centre is the mean energy of the middle 80% of its filled states, over all its element's atoms, and its marks are the means around their 10% and 90% points. Its count includes its share of the bonds, so a formally empty shell has one too.", "In our tests against measurement (in arXiv:1505.05245 and arXiv:2007.11150), r²SCAN put the d states of Zn and Cd 1.6 to 3.2 eV too high.", "Energies are from the Fermi level, and states are counted down to −12 eV, or −17 for Sc 3d and Zn 3d. A shell may have gaps between its marks, so its centre is a mean and needn't be a level. Weight in a distant band can pull a mark far out, and the centre too.", "Densities of states are of both spins, and are converged to about 5%, except beside narrow peaks and in dips. Those at the Fermi level are averaged over about 0.1 eV, so beside a steep edge they take in its tail.", "The rest of the states lies in shells that aren't named, such as most elements' outer s, or in no orbital, as between the atoms. Most metals' empty p shells aren't projected on, so their neighbours' counts and shares take in part of that weight.", "The d shell of Sc is wide enough to take in part of the neighbours' states, so its weight in the filled states and at the Fermi level can be too high."], "structure": {"cell": {"a": 8.754, "b": 8.897, "c": 9.39}, "sites": [["Sc", "8l", 0, 0.1761, 0.2548], ["Sc", "8m", 0.3268, 0, 0.2751], ["Sc", "8n", 0.2639, 0.1892, 0], ["Rh", "2a", 0, 0, 0], ["Rh", "2b", 0, 0.5, 0.5], ["Zn", "4f", 0.366, 0.5, 0], ["Zn", "4g", 0, 0.3602, 0]], "relaxed_in": "r²SCAN", "starting_structure": "a calculated one from the Alexandria database"}, "values": {"filled_shells": {"Sc 3d": {"electrons_per_atom": 1.9, "centre_eV": -1.26, "lower_mark_eV": -3.4, "upper_mark_eV": -0.2}, "Rh 4d": {"electrons_per_atom": 8.4, "centre_eV": -2.78, "lower_mark_eV": -3.3, "upper_mark_eV": -2.0}, "Zn 3d": {"electrons_per_atom": 9.9, "centre_eV": -7.31, "lower_mark_eV": -7.7, "upper_mark_eV": -7.0}}, "states_at_the_fermi_level_per_eV_per_atom": 0.73, "mean_states_per_eV_per_atom_in_ranges_from_the_fermi_level": {"−1.5 to 0 eV": 0.81, "−0.3 to 0 eV": 0.83, "0 to 0.3 eV": 0.7, "0 to 1.5 eV": 1.17}, "shares_at_the_fermi_level_percent": {"Sc 3d": 73, "Rh 4d": 2, "the rest": 24}, "states_at_the_fermi_level_per_eV_per_atom_of_its_element": {"Sc 3d": 0.8, "Rh 4d": 0.14, "Zn 3d": 0.014}}, "ground_state": {"method": "r²SCAN", "program": "our DFT code", "energy_above_hull_meV_per_atom": 55, "magnetic_order": "none"}, "notes_on_the_results": {"notes": ["Within 1.5 eV of the Fermi level the density of states, per eV and atom and averaged over about 0.1 eV, is highest (1.82) at +1.20 eV. Within 1.5 eV of the Fermi level it is lowest (0.39) at the lower end of that range."]}, "run_times": {"this_property": ["Our DFT code, r²SCAN single point with density of states (18 atoms, 6×6×6 k-mesh, 11×11×11 k-mesh for the density of states): 97 s on 16 vCPUs (Intel Xeon)."]}}